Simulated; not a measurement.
{"material": "amorphous SiO₂/largely crystalline HfO₂ with an oxide layer of 75% Sn and 25% Sr", "family": "dipole layers between amorphous silica and largely crystalline hafnia", "design": {"dopant": "Sr", "codopant": "Sn", "share": 75}, "added_cations_1e14_per_cm2": {"Sn": 5.44, "Sr": 1.81}, "method": "Learned potentials made this structure. NEP89 quenched the two films, and PET-MAD relaxed them, and then, with every mass set to 25 u, melted the middle of the stack at 5000 K, held it at 3200 K for 4.5 ps, cooled it to 1400 K in 9 ps and then to 100 K, and relaxed it. r²SCAN at 500 eV (PAW, Γ point, dipole correction) then relaxed it for up to 12 steps, towards 0.12 eV/Å. Atoms tagged 0 stayed where the potentials put them, and those tagged 2 moved as one body. The undoped stacks' and crystalline oxides' values were calculated beforehand in the DFT code, with the same PAW files. A threshold shift is the vacuum step of a blank, which is the same stack with a layer of HfO₂, less this stack's.", "check_against_measurements": "This method missed its check: for six elements, differences between mean shifts were 0.32 V off, where 0.25 was allowed and predicting no change gives 0.44. That supports a large change's direction, and not its size. The other quantities are unchecked. No measured shift was compared for Sn. Measured with Sr alone, in other stacks: the most negative of five caps of unknown dose (Kirsch et al., Applied Physics Letters, 2008), whose shifts were 0.25 to 0.6 V in size (Sivasubramani et al., VLSI Symposium 2007).", "limits": "There is no silicon channel, gate metal or fixed charge, and the layer was put at the interface by hand. The potentials have no explicit long-range electrostatics. PET-MAD's energies favour large dipoles more than r²SCAN's do, so it probably exaggerates differences between layers. The slab's free faces can set its gap. The melt's height is fixed by an assumed volume for each oxide, which the added thickness mostly repeats.", "note": "This is one small glass. Its step scatters from glass to glass by 0.6 to 1.2 V, depending on the layer, so only the mean of many is a prediction. A state's shares are as the DFT code divides it among the atoms, and another division would give other shares.", "zero_of_the_shifts": "The blank only adds HfO₂ to HfO₂, which should shift nothing, yet its vacuum step lies 0.26 ± 0.05 V from that of the stack with no layer, for an unknown cause. So the zero of these shifts is unsure by about that much, and those from the blank were mostly more negative than the measured ones.", "threshold_shift_of_all_cells_V": {"mean": -0.288, "standard_error": 0.073, "cells": 123, "mean_from_the_stack_with_no_layer": -0.022}, "r2SCAN": {"vacuum_step_hafnia_less_silica_eV": -0.092, "slab_gap_eV": 3.084, "highest_filled_state_shares": {"O": 0.95, "Si": 0.0, "Hf": 0.05, "Sn": 0.0, "Sr": 0.0}, "lowest_empty_state_shares": {"O": 0.61, "Si": 0.05, "Hf": 0.02, "Sn": 0.31, "Sr": 0.01}, "threshold_shift_V": -1.433, "largest_force_left_eV_per_angstrom": 0.094, "dopants": {"Sn": {"effective_coordination_number": 4.8, "oxygen_bond_angstrom": 2.014, "share_of_its_oxygens_on_Si": 0.33, "share_of_its_oxygens_on_Hf": 0.54}, "Sr": {"effective_coordination_number": 5.59, "oxygen_bond_angstrom": 2.574, "share_of_its_oxygens_on_Si": 0.55, "share_of_its_oxygens_on_Hf": 0.36}}, "Si_O_Si_bridges": 41, "oxygens_on_one_Si": 14, "O_O_bonds": 0}, "structure_from_the_learned_potentials": {"cell_angstrom": [10.5, 10.5, 29.0], "elements": "O Si Si O O O Si O O O O Si O Si Si O Si Si O O O Si Si O O O O O O O O O Si O O O Si Si O O O Si O O O O Si O Si O Si O O O O Si O O Si Si O O Si Si O O Si O Si O O O Hf O O Hf O O Hf O O O Hf Hf Hf O O Hf O O Hf O O Hf O O O Hf O O O O O O Hf Hf O O O O O O O O O O O Hf Hf O O O O O O Hf Hf O O Hf O O Hf Hf Hf O O O O Hf O Hf Hf Hf O O O Sn O Sn O Sn O O O Sn Sn O O O Sr O Sr Sn O O", "tags": "1101111001111010111110111011011110010100000000110000011001111100100100001221221122211221221112221111111221112112122212211121221222112222211112211111111111111111111111", "positions_angstrom": [[1.395, 2.58, 9.582], [1.55, 7.926, 9.186], [0.545, 3.571, 8.654], [1.664, 4.103, 11.817], [10.313, 4.566, 9.665], [0.02, 2.184, 11.83], [7.112, 2.373, 10.109], [4.433, 6.752, 5.067], [5.133, 9.379, 5.562], [9.925, 5.769, 11.821], [4.868, 5.505, 9.307], [9.871, 5.991, 10.23], [7.368, 6.525, 14.032], [8.955, 9.348, 6.703], [5.113, 1.003, 16.902], [5.259, 4.156, 5.122], [0.866, 5.336, 12.566], [7.469, 3.977, 15.72], [1.756, 6.677, 12.26], [8.06, 1.744, 8.971], [5.404, 6.559, 18.297], [8.358, 6.497, 7.957], [1.85, 8.268, 12.077], [6.85, 3.973, 9.9], [2.594, 1.5, 11.609], [4.256, 7.725, 7.504], [0.171, 7.234, 9.602], [1.701, 0.984, 17.959], [6.817, 6.023, 7.88], [4.496, 9.752, 9.958], [8.79, 4.931, 15.818], [4.668, 3.065, 13.536], [5.702, 0.048, 9.286], [9.848, 2.943, 7.679], [9.446, 10.3, 7.917], [3.238, 8.832, 12.633], [4.066, 5.213, 5.501], [10.211, 9.723, 13.895], [5.896, 3.523, 7.533], [5.955, 1.586, 5.607], [10.474, 4.151, 5.39], [6.244, 3.152, 5.987], [1.408, 8.662, 7.74], [2.59, 8.597, 5.499], [10.284, 9.016, 5.778], [8.441, 7.936, 7.277], [9.245, 1.225, 11.815], [9.391, 0.166, 10.583], [6.064, 0.06, 6.221], [7.864, 3.404, 5.8], [1.165, 8.214, 6.207], [2.559, 4.74, 5.053], [1.379, 4.453, 7.556], [7.188, 9.854, 9.409], [0.612, 9.053, 12.753], [1.242, 4.994, 6.004], [0.971, 6.608, 6.036], [2.566, 6.668, 9.133], [1.476, 2.585, 11.239], [8.566, 0.209, 9.197], [5.729, 1.538, 10.016], [8.446, 6.383, 9.59], [9.262, 3.897, 6.465], [3.867, 6.323, 8.294], [1.887, 8.82, 10.496], [5.434, 0.229, 7.721], [4.122, 8.143, 5.906], [9.226, 0.399, 13.208], [6.134, 4.733, 8.594], [9.126, 5.378, 7.107], [7.634, 10.082, 6.064], [3.843, 5.244, 7.1], [8.804, 6.973, 15.465], [5.524, 7.717, 22.13], [5.523, 10.44, 21.937], [2.125, 10.427, 19.765], [9.024, 7.716, 22.129], [7.276, 5.23, 23.892], [0.309, 7.557, 18.314], [6.972, 4.098, 19.636], [9.026, 10.44, 21.937], [0.273, 2.79, 23.942], [9.024, 3.938, 23.518], [7.261, 7.759, 18.568], [7.556, 2.396, 18.85], [3.773, 5.231, 23.892], [9.022, 2.466, 22.129], [0.604, 4.664, 16.085], [3.773, 8.039, 23.944], [7.273, 2.789, 23.947], [9.198, 10.133, 19.753], [0.355, 1.158, 20.236], [4.267, 7.824, 15.958], [9.025, 9.187, 23.52], [0.274, 8.039, 23.943], [0.274, 10.481, 23.894], [6.044, 4.849, 15.967], [2.201, 5.229, 19.711], [7.218, 7.583, 16.448], [0.498, 9.07, 19.798], [7.266, 6.508, 20.301], [9.208, 8.672, 14.53], [7.388, 9.19, 20.039], [0.273, 5.231, 23.892], [2.024, 3.937, 23.518], [3.864, 8.059, 17.889], [3.759, 6.423, 20.422], [2.256, 6.717, 18.399], [7.274, 10.48, 23.894], [1.06, 4.243, 18.266], [3.786, 1.044, 20.324], [9.025, 5.19, 21.934], [3.066, 0.498, 14.507], [2.025, 10.44, 21.937], [5.524, 5.191, 21.936], [5.524, 2.466, 22.131], [7.266, 1.13, 20.36], [5.524, 3.937, 23.519], [7.273, 6.602, 22.418], [0.167, 6.7, 16.384], [2.534, 4.521, 15.926], [9.101, 8.816, 18.133], [2.024, 2.465, 22.129], [9.065, 1.051, 18.246], [3.774, 2.79, 23.945], [3.773, 1.35, 22.42], [0.28, 2.377, 18.328], [7.274, 8.039, 23.946], [2.023, 5.191, 21.935], [2.024, 9.187, 23.519], [7.509, 2.909, 16.926], [6.116, 0.5, 15.684], [0.273, 6.601, 22.418], [5.525, 9.187, 23.52], [0.272, 1.351, 22.419], [2.023, 7.717, 22.127], [3.774, 10.481, 23.895], [5.823, 1.275, 18.322], [0.223, 6.232, 20.161], [5.301, 5.242, 19.785], [0.418, 10.49, 15.131], [7.273, 1.351, 22.42], [3.773, 6.602, 22.418], [5.478, 10.297, 19.831], [7.894, 2.161, 11.539], [3.946, 10.411, 17.148], [4.477, 2.333, 16.172], [8.856, 5.214, 19.864], [8.919, 6.352, 18.253], [3.776, 10.436, 11.652], [0.511, 5.037, 14.076], [5.74, 6.858, 15.177], [4.648, 5.728, 13.926], [3.784, 4.079, 19.358], [10.454, 2.754, 16.397], [2.145, 10.482, 16.192], [4.889, 1.238, 14.241], [9.341, 3.357, 19.416], [5.427, 0.356, 12.59], [3.667, 9.119, 19.692], [6.545, 4.608, 12.649], [5.712, 9.042, 18.24], [8.608, 1.096, 15.674], [4.226, 4.16, 15.14], [1.85, 8.889, 17.378], [7.448, 3.141, 14.36]]}, "structure_after_r2SCAN": {"cell_angstrom": [10.5, 10.5, 29.0], "elements": "O Si Si O O O Si O O O O Si O Si Si O Si Si O O O Si Si O O O O O O O O O Si O O O Si Si O O O Si O O O O Si O Si O Si O O O O Si O O Si Si O O Si Si O O Si O Si O O O Hf O O Hf O O Hf O O O Hf Hf Hf O O Hf O O Hf O O Hf O O O Hf O O O O O O Hf Hf O O O O O O O O O O O Hf Hf O O O O O O Hf Hf O O Hf O O Hf Hf Hf O O O O Hf O Hf Hf Hf O O O Sn O Sn O Sn O O O Sn Sn O O O Sr O Sr Sn O O", "tags": "1101111001111010111110111011011110010100000000110000011001111100100100001221221122211221221112221111111221112112122212211121221222112222211112211111111111111111111111", "positions_angstrom": [[1.462, 2.658, 9.588], [1.566, 7.952, 9.191], [0.545, 3.571, 8.654], [1.72, 4.304, 11.776], [10.281, 4.559, 9.658], [0.177, 2.265, 11.839], [7.192, 2.462, 10.13], [4.433, 6.752, 5.067], [5.133, 9.379, 5.562], [9.964, 5.839, 11.812], [4.867, 5.501, 9.296], [9.895, 6.005, 10.21], [7.737, 7.049, 14.195], [8.955, 9.348, 6.703], [5.386, 1.596, 16.888], [5.259, 4.156, 5.122], [0.948, 5.536, 12.56], [7.749, 4.537, 15.732], [1.753, 6.921, 12.238], [8.102, 1.8, 8.973], [5.66, 7.332, 18.358], [8.358, 6.497, 7.957], [1.93, 8.506, 12.046], [6.921, 4.048, 9.878], [2.825, 1.8, 11.605], [4.256, 7.725, 7.504], [0.186, 7.222, 9.542], [1.953, 1.587, 17.966], [6.817, 6.023, 7.88], [4.549, 9.924, 10.098], [9.095, 5.424, 15.935], [5.015, 3.574, 13.473], [5.731, 0.142, 9.306], [9.848, 2.943, 7.679], [9.446, 10.3, 7.917], [3.361, 9.007, 12.566], [4.066, 5.213, 5.501], [10.463, 10.103, 13.952], [5.896, 3.523, 7.533], [5.955, 1.586, 5.607], [10.474, 4.151, 5.39], [6.244, 3.152, 5.987], [1.408, 8.662, 7.74], [2.59, 8.597, 5.499], [10.284, 9.016, 5.778], [8.441, 7.936, 7.277], [9.365, 1.351, 11.804], [9.467, 0.273, 10.577], [6.064, 0.06, 6.221], [7.864, 3.404, 5.8], [1.165, 8.214, 6.207], [2.559, 4.74, 5.053], [1.379, 4.453, 7.556], [7.216, 9.933, 9.431], [0.808, 9.425, 12.763], [1.242, 4.994, 6.004], [0.971, 6.608, 6.036], [2.589, 6.697, 9.153], [1.6, 2.761, 11.242], [8.604, 0.269, 9.21], [5.803, 1.644, 10.006], [8.456, 6.401, 9.597], [9.262, 3.897, 6.465], [3.867, 6.323, 8.294], [1.86, 8.919, 10.442], [5.434, 0.229, 7.721], [4.122, 8.143, 5.906], [9.312, 0.597, 13.234], [6.134, 4.733, 8.594], [9.126, 5.378, 7.107], [7.634, 10.082, 6.064], [3.843, 5.244, 7.1], [9.067, 7.45, 15.794], [5.792, 8.479, 22.167], [5.79, 11.202, 21.974], [2.412, 11.169, 19.849], [9.291, 8.479, 22.166], [7.543, 5.993, 23.929], [0.64, 8.279, 18.288], [7.242, 4.873, 19.548], [9.294, 11.202, 21.974], [0.54, 3.552, 23.979], [9.291, 4.7, 23.556], [7.498, 8.526, 18.585], [7.792, 3.114, 18.852], [4.04, 5.993, 23.929], [9.289, 3.228, 22.166], [0.968, 5.197, 16.113], [4.04, 8.801, 23.981], [7.541, 3.551, 23.984], [9.49, 10.837, 19.789], [0.634, 1.904, 20.271], [4.544, 8.386, 15.93], [9.292, 9.949, 23.557], [0.542, 8.801, 23.98], [0.542, 11.244, 23.931], [6.327, 5.408, 16.013], [2.491, 5.957, 19.754], [7.408, 8.284, 16.496], [0.808, 9.802, 19.792], [7.574, 7.268, 20.318], [9.661, 9.038, 14.785], [7.66, 9.955, 20.052], [0.54, 5.994, 23.929], [2.292, 4.699, 23.555], [4.148, 8.785, 17.841], [4.021, 7.167, 20.464], [2.558, 7.441, 18.444], [7.541, 11.242, 23.931], [1.419, 4.861, 18.307], [4.062, 1.798, 20.355], [9.293, 5.953, 21.971], [3.333, 0.982, 14.428], [2.292, 11.202, 21.974], [5.792, 5.953, 21.973], [5.792, 3.228, 22.168], [7.473, 1.911, 20.389], [5.792, 4.7, 23.556], [7.541, 7.364, 22.455], [0.526, 7.178, 16.478], [2.885, 5.103, 15.836], [9.393, 9.525, 18.159], [2.292, 3.227, 22.166], [9.318, 1.755, 18.32], [4.041, 3.552, 23.982], [4.041, 2.113, 22.457], [0.564, 3.042, 18.401], [7.542, 8.801, 23.983], [2.29, 5.953, 21.972], [2.291, 9.949, 23.556], [7.728, 3.42, 16.887], [6.405, 1.089, 15.684], [0.54, 7.363, 22.454], [5.792, 9.949, 23.557], [0.54, 2.113, 22.456], [2.291, 8.479, 22.164], [4.041, 11.243, 23.932], [6.033, 1.97, 18.316], [0.46, 6.948, 20.117], [5.566, 5.998, 19.832], [0.689, 11.102, 15.01], [7.54, 2.113, 22.457], [4.041, 7.364, 22.455], [5.744, 11.053, 19.866], [8.03, 2.293, 11.525], [4.19, 11.005, 17.059], [4.703, 2.882, 16.103], [9.11, 5.968, 19.844], [9.113, 7.073, 18.154], [3.947, 10.704, 11.821], [0.699, 5.285, 14.09], [6.05, 7.43, 15.202], [5.045, 6.273, 13.885], [4.078, 4.824, 19.401], [10.8, 3.3, 16.447], [2.364, 11.136, 16.158], [5.157, 1.762, 14.224], [9.587, 4.113, 19.368], [5.625, 0.654, 12.678], [3.914, 9.872, 19.644], [7.004, 5.222, 12.627], [5.976, 9.821, 18.24], [8.938, 1.673, 15.704], [4.578, 4.709, 15.06], [2.076, 9.479, 17.22], [7.759, 3.752, 14.341]]}, "run_times": ["melt and quench of 2 cells with the learned potential PET-MAD, 64 runs (166 atoms): 2,169 to 5,450 s each on 4 vCPUs (AMD EPYC, Intel Xeon).", "r²SCAN relaxation, 127 runs (166 atoms): 110 to 1,096 s each on 16 vCPUs (AMD EPYC, Intel Xeon).", "HSE06 single point, 4 runs (166 atoms): 696 to 1,161 s each on 16 vCPUs (Intel Xeon)."]}